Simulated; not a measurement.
{"formula": "Ir2S3", "space_group": "Pbcn", "property": "core-level shift in X-ray photoemission", "of": {"line": "Ir 4f", "reference": "iridium, in space group 225"}, "method": {"name": "r²SCAN without spin–orbit coupling, with a core electron taken out of one atom in a supercell of 40 atoms, and the valence electrons relaxed (ΔSCF). Our own script subtracts the reference crystal's result", "program": "VASP 6.6.1, with our DFT code and pydefect 0.10.1 for a charged supercell's images", "known_error": "In our tests on 31 lines of mostly covalent crystals with a gap and no oxygen or halogen, it missed the measured shifts by 0.3 eV on average, usually too high, and by about 0.9 in diamond, AlN and ZnS, while in ionic oxides most shifts were about 1 eV too high."}, "notes": ["The hole leaves the supercell charged. The screening part includes a correction of +0.15 eV for its periodic images, with the electrons' permittivity of 15.3 to 17.3 that our DFT code gives in r²SCAN.", "Counted from the valence band's top, as the known error's measurements of such crystals are too, a shift tells as much of that top as of the atom's charge. Counted from the Fermi level, as most spectra are, the line would lie higher by up to that top's real distance from the conduction band. The top is r²SCAN's, whose error differs between kinds of state, so a small shift between two crystals with unlike tops may be the functional's.", "A positive shift is a higher binding energy than the reference's. The initial-state part is from the level's depth in the ground state, and the screening part is positive where the hole is screened less well than in the reference. Satellites, vibrations and surfaces are left out.", "The level's depth is from the crystal's own cell, and the screening part from two runs of the supercell with the same settings, with the hole and without. There the hole's atom is a species of its own, and the others may have softer PAW files.", "The reference was calculated at its measured structure."], "values": {"binding_energy_from_the_valence_band_top_eV": 60.85, "binding_energy_shift_eV": 0.05, "initial_state_part_eV": -0.65, "screening_part_eV": 0.71, "counted_from": "the valence band's top", "reference_counted_from": "the Fermi level"}, "structure": {"cell": {"a": 8.502, "b": 6.027, "c": 6.167}, "sites": [["Ir", "8d", 0.1078, 0.2493, 0.0297], ["S", "4c", 0, 0.5452, 0.25], ["S", "8d", 0.1502, 0.1093, 0.391]], "relaxed_in": "r²SCAN", "starting_structure": "a calculated one from the Materials Project"}, "ground_state": {"method": "r²SCAN", "program": "our DFT code", "energy_above_hull_meV_per_atom": 0, "magnetic_order": "none"}, "notes_on_the_results": {"notes": ["The remaining notes are on the crystal's structure and ground state.", "At its size, the gap in r²SCAN is typically 20 to 40% too narrow, by our tests, and can be under half the real one."]}, "run_times": {"this_property": ["Our DFT code, r²SCAN DFPT permittivity and Born charges with their ground state (20 atoms, 96 k-points, further k-points of its own for the field's response): 71 s on 16 vCPUs (AMD EPYC).", "pydefect, image-charge correction: 1 s on 4 vCPUs (Intel Xeon).", "Its runs, timed or not, include those on its reference."]}}